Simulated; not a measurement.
{"formula": "KBH4", "space_group": "P4_2/nmc", "property": "point defect", "of": {"defect": "Si on B's site"}, "method": {"name": "DD-RSH-CAM supercell at one k-point, with the atoms held where r²SCAN left them after a search in PBEsol, and corrected for its size", "program": "VASP 6.6.1, with our DFT code for the band gap and the permittivities, and pydefect 0.10.1 for the correction", "known_error": "Seventeen donors' levels were 0.19 eV from measured ones on average, but the six deeper than 0.1 eV were 0.4 off and the worst 1.7."}, "notes": ["Charges from +1 to −1 were calculated, in a supercell of 96 atoms whose images lie 11.4 Å apart. There, at one mean-value k-point, away from Γ, VASP relaxed eleven defect structures with PBEsol, and then, with r²SCAN, the best at each charge that the defect held. A relaxation stops, often at its first step in the second functional, once it is predicted to gain under 4 meV more in the first or 8 meV in the second, and that gain is counted. One that runs out of steps may have up to 50 meV left. The size correction (after Kumagai and Oba) uses a static permittivity of 4.2 to 4.6 by axis.", "Only the nearest neighbours are listed, so longer bonds may be left out.", "The remaining notes are on the crystal's structure and ground state.", "The gap in r²SCAN is typically 20 to 30% too narrow, by our tests."], "values": {"host_band_gap_eV": 10.0, "stable_charges": [1, 0, -1], "transition_levels": [{"charges": "+1/0", "above_valence_band_eV": 6.98, "below_conduction_band_eV": 3.02}, {"charges": "0/-1", "above_valence_band_eV": 7.29, "below_conduction_band_eV": 2.71}]}, "structure": {"origin_choice": 2, "cell": {"a": 4.676, "c": 6.555}, "sites": [["K", "2a", 0.75, 0.25, 0.75], ["B", "2b", 0.75, 0.25, 0.25], ["H", "8g", 0.25, 0.5362, 0.6423]], "relaxed_in": "r²SCAN", "starting_structure": "a measured one, of the deuterated compound, from the Crystallography Open Database"}, "ground_state": {"method": "r²SCAN", "program": "our DFT code", "energy_above_hull_meV_per_atom": 0, "magnetic_order": "none"}, "notes_on_the_results": {"notes": ["VASP then ran DD-RSH-CAM on three of the defect's structures and on the perfect cell, with the atoms held. Those are the states that were stable in r²SCAN or might become so, and the hybrid hasn't tested any other charge. The valence-band top is the perfect cell's highest level, moved by r²SCAN's step from its k-point to the true top, and the gap of 10.0 eV is DD-RSH-CAM's by our DFT code. DD-RSH-CAM's share of exact exchange falls from 100% at short range to 44% at long range, which is the inverse of the crystal's electronic permittivity, and is half way between at 0.4 Å.", "As the Fermi level rises through the gap, the defect's charge goes from +1 to 0, then −1. (+1/0) lies 6.98 eV above the valence-band top and 3.02 eV below the conduction-band bottom. (0/−1) lies 7.29 eV above the valence-band top and 2.71 eV below the conduction-band bottom.", "Counting from the valence-band top, the study from r²SCAN's energies, in HSE06's gap of 7.4 eV, has (+1/0) at 5.13 eV; (0/−1) at 5.53 eV. That puts (+1/0) 2.28 eV and (0/−1) 1.87 eV below HSE06's conduction-band bottom.", "At a charge of +1, it has 4 H at 1.47 Å, where B had 4 H at 1.22 Å. At a charge of 0, with one unpaired electron and 77% of the atoms' spin on one Si and two H, it has 4 H at 1.51 to 1.60 Å, where B had 4 H at 1.22 Å, and one H atom has moved 1.3 Å off its site. At a charge of −1, it has 4 H at 1.55 to 1.69 Å, where B had 4 H at 1.22 Å, and one H atom has moved 1.6 Å off its site."]}, "run_times": {"this_property": ["Our DFT code, r²SCAN DFPT permittivity and Born charges with their ground state (12 atoms, 64 k-points, further k-points of its own for the field's response): 12 s on 4 vCPUs (AMD EPYC).", "Our DFT code, RPA@r²SCAN dielectric matrix at one q-point with its ground state (12 atoms, 4 k-points, 1,287 empty bands, 150 eV screening cutoff): 13 s on 16 vCPUs (AMD EPYC).", "Our DFT code, DD-RSH-CAM single point (12 atoms, 32 k-points): 11 s on 16 vCPUs (AMD EPYC).", "Our DFT code, DD-RSH-CAM's screened stand-in single point with band energies (12 atoms, 32 k-points, bands at 2 k-points): 18 s on 16 vCPUs (AMD EPYC).", "Our DFT code, r²SCAN single point (12 atoms, 64 k-points): 6 s on 4 vCPUs (AMD EPYC).", "Our DFT code, HSE06 single point with band energies (12 atoms, 32 k-points, bands at 2 k-points): 12 s on 16 vCPUs (AMD EPYC).", "Our DFT code, r²SCAN single point with band energies (12 atoms, 180 k-points, bands at 4 k-points): 8 s on 4 vCPUs (AMD EPYC).", "Our DFT code, r²SCAN DFPT Γ-point phonons, permittivity and Born charges with their ground state (12 atoms, 64 k-points, further k-points of its own for the field's response): 12 s on 16 vCPUs (AMD EPYC).", "pydefect, finite-size charge corrections, 12 runs: 2 to 3 s each on 4 vCPUs, summing to 25 s.", "Its runs, timed or not, include those on the perfect crystal, and the semilocal search for the defect's structures."]}}